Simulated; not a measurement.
{"formula": "Tl6CdF8", "space_group": "R-3", "property": "orbital make-up of the electronic states", "method": {"name": "r²SCAN, with Löwdin's projections of the states", "program": "our DFT code", "known_error": "In our tests on 61 crystals, our DFT code and VASP agreed within 0.05 eV on a centre and 1 point on a share nine times in ten, but another choice of orbitals often changes a share by 10 to 60% of itself, and typically moves a centre by 0.1 eV, or by 0.3 for an early metal's d and 0.7 for a metal's p."}, "notes": ["Our DFT code projects the states on free atoms' orbitals, made orthogonal by Löwdin's method, and our own script averages over energy, so counts and shares are approximate.", "A shell's centre is the mean energy of the middle 80% of its filled states, over all its element's atoms, and its marks are the means around their 10% and 90% points. Its count includes its share of the bonds, so a formally empty shell has one too.", "What a shell has below the lowest energy that is counted, as in the 2s bands of N, O and F, is left out, so its count can be short.", "In our tests against measurement (in arXiv:1505.05245 and arXiv:2007.11150), r²SCAN put the d states of Zn and Cd 1.6 to 3.2 eV too high.", "Energies are from the valence-band top, and states are counted down to −12 eV, or −17 for Tl 6s and Cd 4d. A shell may have gaps between its marks, so its centre is a mean and needn't be a level. Weight in a distant band can pull a mark far out, and the centre too.", "The shares of the highest filled and the lowest empty state are means over any states that are degenerate with them. Those within 0.3 eV can differ, since a flatter band nearby can outweigh that state.", "The rest of the states lies in shells that aren't named, such as most elements' outer s, or in no orbital, as between the atoms. Most metals' empty p shells aren't projected on, so their neighbours' counts and shares take in part of that weight.", "These states are calculated without spin–orbit coupling, which would split Tl 6p.", "The remaining notes are on the crystal's structure and ground state.", "Without spin–orbit coupling, the gap in r²SCAN of a halide of Tl or Pb is typically about 10% too narrow.", "With spin–orbit coupling a gap in r²SCAN is usually too narrow, so it needn't be nearer the real one than the gap without."], "values": {"filled_shells": {"Tl 6s": {"electrons_per_atom": 1.7, "centre_eV": -2.65, "lower_mark_eV": -5.0, "upper_mark_eV": -0.3}, "Tl 6p": {"electrons_per_atom": 0.6, "centre_eV": -2.7, "lower_mark_eV": -4.9, "upper_mark_eV": -0.6}, "Cd 4d": {"electrons_per_atom": 9.9, "centre_eV": -6.12, "lower_mark_eV": -6.5, "upper_mark_eV": -3.6}, "F 2p": {"electrons_per_atom": 5.6, "centre_eV": -2.76, "lower_mark_eV": -4.7, "upper_mark_eV": -1.3}}, "shares_within_0.3_eV_of_the_valence_band_top_percent": {"Tl 6s": 60, "F 2p": 33, "Tl 6p": 6, "the rest": 1}, "shares_within_0.3_eV_of_the_conduction_band_bottom_percent": {"Tl 6p": 76, "F 2p": 7, "Tl 6s": 3, "the rest": 13}, "shares_of_the_highest_filled_state_percent": {"Tl 6s": 63, "F 2p": 32, "Tl 6p": 4, "the rest": 1}, "shares_of_the_lowest_empty_state_percent": {"Tl 6p": 77, "F 2p": 7, "Tl 6s": 2, "the rest": 13}}, "structure": {"cell": {"a": 8.475, "c": 15.379}, "sites": [["Tl", "18f", 0.0452, 0.3045, 0.241], ["Cd", "3a", 0, 0, 0], ["F", "6c", 0, 0, 0.2672], ["F", "18f", 0.0395, 0.8016, 0.9194]], "relaxed_in": "r²SCAN", "starting_structure": "a calculated one from the Alexandria database"}, "ground_state": {"method": "r²SCAN", "program": "our DFT code", "energy_above_hull_meV_per_atom": 33, "magnetic_order": "none"}, "run_times": {"this_property": ["Our DFT code, r²SCAN single point with density of states (15 atoms, 4×4×4 k-mesh, 9×9×9 k-mesh for the density of states): 29 s on 16 vCPUs (Intel Xeon)."]}}